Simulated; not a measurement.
{"reaction": "[V(H₂O)₆]³⁺ + C₂H₆O₇P₂²⁻ ⇌ [V(C₂H₆O₇P₂)(H₂O)₄]⁺ + 2 H₂O", "what": "Binding of C₂H₆O₇P₂²⁻, to give V(III) with 1 × 1-hydroxyethane-1,1-diphosphonate, at a net charge of +1", "ligand": {"name": "1-hydroxyethane-1,1-diphosphonate", "as_a_neutral_molecule": "C₂H₈O₇P₂", "SMILES_without_its_movable_protons,_and_with_its_donors_numbered": "[O-:1]P([O-:2])(=[O:3])C(C)([O-:7])P([O-:4])([O-:5])=[O:6]"}, "about": "An equilibrium in water at 25 °C and infinite dilution, of the sort that decides what wet etches, cleans and polishes dissolve and keep in solution. A complex here has one central atom, and is given in its lowest form found, with whatever number of bound waters that has. Ions and ligands are crossed to fill series, so many of these species would really precipitate, polymerise or react further, or form too slowly to be seen, and none of that is considered.", "series": ["Binding of C₂H₆O₇P₂²⁻, to give M(III) with 1 × 1-hydroxyethane-1,1-diphosphonate, at a net charge of +1", "Binding of L, with a charge of −2, to give V(III) with 1 × L, at a net charge of +1", "Binding of C₂H₆O₇P₂²⁻, to give V(III) with n × 1-hydroxyethane-1,1-diphosphonate, at a net charge of +3 − 2n"], "method": {"solvent": "There are two models of the water, both inside a continuum. The fuller one gives each solute 12 explicit outer waters, beyond any that are bound to its centre. The other has no outer waters. The continuum has no hydrogen bonds, and hydrates small or highly charged ions too weakly, so without outer waters a reaction that neutralises charge is often too favourable by many powers of ten.", "structures": "The learned potential OrbMol-v2, with a cheap continuum and corrections from DFT, searched the number of bound waters, the donors, the protons' places, the shape and the conformation. The lowest forms were then relaxed in B3LYP-D4 by PySCF, in C-PCM water with SMD's radii, with def2-SVP on H to F, def2-TZVP on heavier atoms (less the main groups' f functions), and diffuse functions on N, chalcogens and halogens. They were ranked by their free energy in ωB97M-V, the main method, less 8 kJ/mol for each bound water, which is our estimate of its gain from outer waters. The lowest was given outer waters, as were any close second and any likely form with one or two more bound waters, which may last only among outer ones. The lowest of those was then taken, by that method and the potential's vibrations, or by DFT's own where those were in doubt. It's used in every method. The model with no outer waters uses the form from which that cluster was begun, which needn't be its own lowest. Except under its clusters, a species is described below as it is with no outer waters.", "outer_waters": "The learned potential searched about 250 arrangements of the outer waters on that form, and B3LYP-D4 relaxed the whole of the likeliest cluster in which the solute keeps its protons and ligands. Its vibrations are from one-sided differences of DFT's forces, less the potential's estimate of their anharmonic error. A solute X has the chemical potential of X(H₂O)₁₂, less that of (H₂O)₁₂ at a twelfth of the liquid's concentration. One minimum so stands for the liquid's many arrangements. Bound waters may come off as it relaxes, which leaves more than 12 outer ones, and those further ones are subtracted at water's own chemical potential. The solute's conformation isn't searched again among the waters, so it may keep an inner hydrogen bond that they would really open. A free ligand, or an ion with only water's ligands, usually has the mean of two or three independent searches. Any CCSD(T) value with outer waters is ωB97M-V's, plus what CCSD(T) changes in the reaction without them, in which each proton is for this counted as H₃O⁺ less H₂O. There is none if a species has another form among the waters.", "free_energies": "All methods share the terms for nuclear motion: a rigid rotor with B3LYP-D4's unscaled harmonic vibrations, from differences of its forces, with Grimme's free-rotor entropy for modes under about 100 cm⁻¹. Small imaginary wavenumbers, which waters' nearly free turns often give, count as real. The terms include the spin's multiplicity and the symmetry number, which for a complex and its clusters is that of its donors on the nearest ideal polyhedron, halved if it's chiral and its ligand isn't. A linear complex has the whole molecule's, if that is larger. Other forms, conformers and orbital degeneracy aren't counted. Solutes are at 1 mol/L, and water is the pure liquid.", "open_forms": "Where one of the free ligand's lowest forms was closed by a hydrogen bond from an acidic OH, its open conformers were searched too, and the lowest was also given outer waters, unless it lay far higher.", "energies": "Final energies are single points by PySCF, in the def2-TZVPD basis with density fitting, in SMD's continuum of water at 25 °C, with SMD18's radii for Br and I and at least 2 Å for each metal. Elements past Kr have def2's scalar-relativistic core potentials, and there is no other relativity, no spin–orbit coupling and no counterpoise correction. The second continuum is C-PCM, with 1.2 times the van der Waals radii (1.32 Å for H, and at least 2.4 Å for metals) and no surface tensions. The values in a vacuum are on the same structures. There most ions with two or more negative charges don't bind their last electrons, which only the basis holds in. Open shells are unrestricted. Several fillings of the centre's open shell were tried where its levels lie close.", "water": "With outer waters, a water molecule's chemical potential is the step from (H₂O)₁₂ to (H₂O)₁₃, by the means of about 16 searches of each. Without them, it's that of one molecule in the continuum, at 55.34 mol/L.", "properties": "Charges, spins and Wiberg's bond orders are of ωB97M-V's orbitals in SMD, in intrinsic atomic orbitals that are built on the free atoms' Hartree–Fock orbitals. The frontier levels are that calculation's too, where the lowest empty one is often a diffuse state, and the dipole is about the centre of mass.", "tests": "Of 464 species that were searched again with twice the starts, 13 came out over 14 kJ/mol lower with outer waters, which is 2.5 powers of ten in a constant, and 13 as much higher. The largest fall was 25 kJ/mol. Of 925 searches of outer waters on ions that had several, 1 ended over 25 kJ/mol above their middle one, or the lower of two. Such a stray is left out, but wouldn't be noticed in a complex with a ligand, which nearly always has only one. In 189 reactions with no outer waters, ωB97M-V/def2-QZVPPD was 2.9 kJ/mol from the main method on average (4.2% of their free energies' mean size). In 189 reactions with no outer waters, ωB97M-V by Psi4 was 0.9 kJ/mol from the main method on average (1.3% of their free energies' mean size).", "runs": "The runs below include those on rival forms, whose warnings needn't apply to the forms that are used."}, "results": [{"model": "with 12 outer waters", "equation": "[V(H₂O)₆]³⁺ + C₂H₆O₇P₂²⁻ ⇌ [V(C₂H₆O₇P₂)(H₂O)₄]⁺ + 2 H₂O", "known_error": "Against 553 binding constants that were measured, or follow from measured constants, ωB97M-V's values with 12 outer waters were 2.5 powers of ten off on average (50% of their mean size), with a mean error of +1.8. The other methods' average misses were: PBE0-D3(BJ) 3.3, r²SCAN-D4 2.9, CCSD(T) 2.5 (on 131). Between like-charged cases that differ only in the ion or the ligand, the 2741 changes were off by 67% of their measured mean size, and 92% of the 1754 of a power of ten or more had the right sign. Within one oxidation state, the 2708 changes were off by 67% of their measured mean size, and 92% of the 1736 of a power of ten or more had the right sign. The check of ωB97M-V, whose marks were 2 powers of ten, 50% and 85%, was missed. For the 172 with a ligand that we class, like this one, as binding by two donors, the mean error was +2.3, with a standard deviation of 1.8. For the 22 with this case's charges, the mean error was +1.6, with a standard deviation of 1.7. For the 5 with this ligand, the mean error was +2.5, with a standard deviation of 1.8. Too few have this ion to give an error for those.", "scatter": "Independent searches of one solute's outer waters scatter by about 6 kJ/mol, which here is a standard deviation of about 1.3 in the value.", "log₁₀ K of binding": {"ωB97M-V": 8.0, "PBE0-D3(BJ)": 10.6, "r²SCAN-D4": 8.5}, "agreement": "The 3 methods agree in sign, and span 2.6, or 32% of ωB97M-V's value. They share the structures and the model of the water, whose errors aren't in that spread."}, {"model": "with no outer waters", "equation": "[V(H₂O)₆]³⁺ + C₂H₆O₇P₂²⁻ ⇌ [V(C₂H₆O₇P₂)(H₂O)₄]⁺ + 2 H₂O", "known_error": "Against 553 binding constants that were measured, or follow from measured constants, ωB97M-V's values with no outer waters were 9.3 powers of ten off on average (185% of their mean size), with a mean error of +9.3. The other methods' average misses were: PBE0-D3(BJ) 10.0, r²SCAN-D4 10.1, LC-ωPBE-D3(BJ) 10.4, CCSD(T) 9.1 (on 188). Between like-charged cases that differ only in the ion or the ligand, the 2741 changes were off by 121% of their measured mean size, and 93% of the 1754 of a power of ten or more had the right sign. Within one oxidation state, the 2708 changes were off by 120% of their measured mean size, and 93% of the 1736 of a power of ten or more had the right sign. The check of ωB97M-V, whose marks were 2 powers of ten, 50% and 85%, was missed. For the 172 with a ligand that we class, like this one, as binding by two donors, the mean error was +9.8, with a standard deviation of 4.6. For the 22 with this case's charges, the mean error was +14.4, with a standard deviation of 6.3. For the 5 with this ligand, the mean error was +17.5, with a standard deviation of 4.3. Too few have this ion to give an error for those.", "log₁₀ K of binding": {"ωB97M-V": 25.1, "PBE0-D3(BJ)": 27.1, "r²SCAN-D4": 26.4, "LC-ωPBE-D3(BJ)": 26.3}, "agreement": "The 4 methods agree in sign, and span 2.0, or 8% of ωB97M-V's value. They share the structures and the model of the water, whose errors aren't in that spread.", "in_another_continuum": {"ωB97M-V in C-PCM": 39.9}}], "free_energy's_parts_kJ_per_mol": {"ωB97M-V energy in a vacuum": -2490.2, "ωB97M-V SMD solvation": 2345.8, "B3LYP-D4 nuclear motion, with spin and symmetry": 0.9, "total with no outer waters": -143.5, "ωB97M-V change to the model with outer waters": 97.9, "total with 12 outer waters": -45.6}, "species": [{"species": "[V(H₂O)₆]³⁺", "spin": "triplet", "spins_tried": ["triplet"], "ωB97M-V_⟨S²⟩": 2.004, "coordination_number": 6, "shape": "octahedral", "bonds_to_the_centre": [{"donor": "H₂O", "B3LYP-D4_lengths_Å": [2.014, 2.016, 2.017, 2.018, 2.018, 2.019], "ωB97M-V_bond_orders": [0.4, 0.39, 0.39, 0.39, 0.39, 0.39]}], "ωB97M-V_charges_e": {"V": 1.59, "H₂O, on average": 0.24}, "ωB97M-V_spin_on_the_centre": 1.97, "most_positive_proton": {"on": "O", "ωB97M-V_charge_e": 0.457, "B3LYP-D4_bond_length_Å": 0.973}, "ωB97M-V_levels_eV": {"highest filled": -11.356, "lowest empty": -1.469}, "ωB97M-V_dipole_D": 0.09, "ωB97M-V_SMD_solvation_energy_kJ_per_mol": -1958.1, "B3LYP-D4_zero_point_energy_kJ_per_mol": 390.8, "B3LYP-D4_symmetric_stretch_of_the_bonds_to_the_centre_cm⁻¹": 462, "symmetry_number": 24, "searched": {"relaxations by the learned potential": 396, "constitutions ranked by DFT": 11, "forms that DFT began to relax": 12}, "other_forms": [{"form": "[V(H₂O)₇]³⁺", "spin": "triplet", "shape": "capped octahedral", "donors": {"H₂O": 7}, "free_energy_above_it_with_no_outer_waters_kJ_per_mol": {"ωB97M-V": 31.0, "PBE0-D3(BJ)": 37.1, "r²SCAN-D4": 25.1, "LC-ωPBE-D3(BJ)": 40.8}}], "its_clusters_with_outer_waters": [{"hydrogen_bonds_given_to_the_outer_waters": 12, "hydrogen_bonds_taken_from_them": 0, "ωB97M-V_charge_on_them_e": 1.01, "B3LYP-D4_bonds_to_the_centre_Å": {"H₂O": [1.997, 2.002, 2.017, 2.025, 2.027, 2.049]}, "ωB97M-V_chemical_potential_less_that_with_no_outer_waters_kJ_per_mol": -100.6}, {"hydrogen_bonds_given_to_the_outer_waters": 12, "hydrogen_bonds_taken_from_them": 0, "ωB97M-V_charge_on_them_e": 1.0, "B3LYP-D4_bonds_to_the_centre_Å": {"H₂O": [1.995, 2.015, 2.022, 2.028, 2.03, 2.049]}, "ωB97M-V_chemical_potential_less_that_with_no_outer_waters_kJ_per_mol": -93.8}, {"hydrogen_bonds_given_to_the_outer_waters": 12, "hydrogen_bonds_taken_from_them": 0, "ωB97M-V_charge_on_them_e": 1.02, "B3LYP-D4_bonds_to_the_centre_Å": {"H₂O": [1.991, 2.0, 2.016, 2.017, 2.039, 2.046]}, "ωB97M-V_chemical_potential_less_that_with_no_outer_waters_kJ_per_mol": -111.9}]}, {"species": "C₂H₆O₇P₂²⁻", "spin": "singlet", "the_ligands'_movable_protons_are_on": {"phosphoryl O": 2, "alcohol O": 1}, "most_positive_proton": {"on": "O", "ωB97M-V_charge_e": 0.421, "B3LYP-D4_bond_length_Å": 0.972}, "ωB97M-V_most_negative_donor's_charge_e": -1.14, "ωB97M-V_levels_eV": {"highest filled": -9.209, "lowest empty": 0.97}, "ωB97M-V_dipole_D": 12.96, "ωB97M-V_SMD_solvation_energy_kJ_per_mol": -886.7, "B3LYP-D4_zero_point_energy_kJ_per_mol": 276.3, "symmetry_number": 1, "searched": {"relaxations by the learned potential": 528, "constitutions ranked by DFT": 3, "forms that DFT began to relax": 5}, "other_forms": [{"form": "C₂H₆O₇P₂²⁻", "spin": "singlet", "the_ligands'_movable_protons_are_on": {"phosphoryl O": 2, "alcohol O": 1}, "conformation": "closed by a hydrogen bond from an acidic OH to another of its oxygens", "free_energy_above_it_with_no_outer_waters_kJ_per_mol": {"ωB97M-V": -16.5, "PBE0-D3(BJ)": -21.4, "r²SCAN-D4": -20.1, "LC-ωPBE-D3(BJ)": -18.7}}], "forms_compared_with_outer_waters": {"about": "Each is from its own search, and as DFT left it. Their free energies are by ωB97M-V and the learned potential's vibrations, and are unsure by about 10 kJ/mol. ", "forms": [{"form": "C₂H₆O₇P₂²⁻", "spin": "singlet", "the_ligands'_movable_protons_are_on": {"phosphoryl O": 2, "alcohol O": 1}, "free_energy_kJ_per_mol": 0}, {"form": "C₂H₆O₇P₂²⁻", "spin": "singlet", "the_ligands'_movable_protons_are_on": {"phosphoryl O": 2, "alcohol O": 1}, "conformation": "closed by a hydrogen bond from an acidic OH to another of its oxygens", "free_energy_kJ_per_mol": 5}]}, "its_clusters_with_outer_waters": [{"hydrogen_bonds_given_to_the_outer_waters": 3, "hydrogen_bonds_taken_from_them": 12, "ωB97M-V_charge_on_them_e": -0.51, "ωB97M-V_chemical_potential_less_that_with_no_outer_waters_kJ_per_mol": -48.8}, {"hydrogen_bonds_given_to_the_outer_waters": 3, "hydrogen_bonds_taken_from_them": 10, "ωB97M-V_charge_on_them_e": -0.44, "ωB97M-V_chemical_potential_less_that_with_no_outer_waters_kJ_per_mol": -50.6}, {"hydrogen_bonds_given_to_the_outer_waters": 2, "hydrogen_bonds_taken_from_them": 11, "ωB97M-V_charge_on_them_e": -0.51, "ωB97M-V_chemical_potential_less_that_with_no_outer_waters_kJ_per_mol": -40.6}]}, {"species": "[V(C₂H₆O₇P₂)(H₂O)₄]⁺", "spin": "triplet", "spins_tried": ["triplet"], "ωB97M-V_⟨S²⟩": 2.006, "coordination_number": 6, "shape": "octahedral", "opposite_each_other": ["H₂O and H₂O", "H₂O and phosphoryl O of C₂H₆O₇P₂", "H₂O and phosphoryl O of C₂H₆O₇P₂"], "bonds_to_the_centre": [{"donor": "phosphoryl O of C₂H₆O₇P₂", "B3LYP-D4_lengths_Å": [1.948, 1.971], "ωB97M-V_bond_orders": [0.54, 0.49]}, {"donor": "H₂O", "B3LYP-D4_lengths_Å": [2.048, 2.062, 2.064, 2.066], "ωB97M-V_bond_orders": [0.34, 0.33, 0.35, 0.35]}], "ωB97M-V_charges_e": {"V": 1.51, "C₂H₆O₇P₂": -1.18, "H₂O, on average": 0.17}, "ωB97M-V_spin_on_the_centre": 1.97, "the_ligands'_movable_protons_are_on": {"phosphoryl O": 2, "alcohol O": 1}, "most_positive_proton": {"on": "O", "ωB97M-V_charge_e": 0.451, "B3LYP-D4_bond_length_Å": 0.972}, "ωB97M-V_levels_eV": {"highest filled": -10.07, "lowest empty": -0.7}, "ωB97M-V_dipole_D": 21.41, "ωB97M-V_SMD_solvation_energy_kJ_per_mol": -437.4, "B3LYP-D4_zero_point_energy_kJ_per_mol": 548.4, "symmetry_number": 2, "searched": {"relaxations by the learned potential": 308, "constitutions ranked by DFT": 32, "forms that DFT began to relax": 7}, "other_forms": [{"form": "[V(C₂H₆O₇P₂)(H₂O)₅]⁺", "spin": "triplet", "shape": "octahedral", "donors": {"phosphoryl O of C₂H₆O₇P₂": 1, "H₂O": 5}, "the_ligands'_movable_protons_are_on": {"phosphoryl O": 2, "alcohol O": 1}, "free_energy_above_it_with_no_outer_waters_kJ_per_mol": {"ωB97M-V": 24.7, "PBE0-D3(BJ)": 22.6, "r²SCAN-D4": 20.3, "LC-ωPBE-D3(BJ)": 25.7}}], "B3LYP-D4_harmonic_wavenumbers_cm⁻¹": "39 76 92 102 130 137 147 151 163 169 182 182 196 209 217 224 236 244 250 257 273 287 290 307 316 330 334 340 350 356 375 394 396 423 431 433 460 462 501 515 557 563 616 634 641 664 686 786 866 876 903 929 944 949 965 988 1017 1076 1114 1130 1168 1178 1328 1388 1434 1447 1576 1577 1585 1590 3047 3136 3151 3180 3274 3694 3710 3725 3728 3731 3774 3775 3802 3809", "B3LYP-D4_atoms_Å": "V 0.000 0.000 0.000; O 0.232 1.385 1.350; P 0.059 2.895 1.044; O -1.211 3.227 0.332; O 0.107 3.687 2.421; C 1.587 3.429 0.131; C 1.325 4.740 -0.609; O 2.620 3.645 1.096; P 2.119 2.047 -0.996; O 0.870 1.198 -1.301; O 2.641 2.665 -2.361; O 3.242 1.317 -0.331; H 2.256 5.089 -1.077; H 0.563 4.606 -1.388; H 0.974 5.507 0.096; O -1.808 0.808 -0.580; O 1.836 -0.822 0.473; O -0.286 -1.456 -1.412; O -0.889 -1.243 1.385; H 0.973 3.669 2.868; H 3.114 2.815 1.221; H 1.964 3.038 -2.955; H -2.615 0.401 -0.222; H -1.821 1.773 -0.320; H 1.957 -1.187 1.365; H 2.560 -0.158 0.316; H -0.268 -2.400 -1.181; H -0.939 -1.339 -2.122; H -0.334 -1.659 2.067; H -1.519 -1.919 1.084", "its_clusters_with_outer_waters": [{"hydrogen_bonds_given_to_the_outer_waters": 7, "hydrogen_bonds_taken_from_them": 5, "ωB97M-V_charge_on_them_e": 0.44, "B3LYP-D4_bonds_to_the_centre_Å": {"phosphoryl O of C₂H₆O₇P₂": [1.967, 2.0], "H₂O": [1.983, 2.019, 2.05, 2.104]}, "ωB97M-V_chemical_potential_less_that_with_no_outer_waters_kJ_per_mol": -68.9}], "the_first_cluster's_B3LYP-D4_atoms_Å": "V 0.000 0.000 0.000; O 0.300 1.557 1.219; P 0.083 3.024 0.799; O -1.281 3.286 0.225; O 0.245 3.940 2.089; C 1.503 3.473 -0.290; C 1.316 4.855 -0.911; O 2.636 3.509 0.589; P 1.763 2.129 -1.569; O 0.565 1.173 -1.474; O 1.731 2.780 -2.989; O 3.088 1.494 -1.261; H 2.215 5.123 -1.483; H 0.452 4.874 -1.586; H 1.163 5.604 -0.121; O -1.933 0.704 -0.441; O 1.935 -0.614 0.285; O -0.305 -1.570 -1.173; O -0.672 -1.046 1.591; H 1.124 3.897 2.507; H 3.162 2.702 0.455; H 0.767 2.959 -3.354; H -2.598 0.341 0.200; H -1.920 1.682 -0.287; H 2.262 -0.792 1.222; H 2.573 -0.007 -0.149; H 0.128 -2.440 -0.923; H -0.421 -1.509 -2.171; H -0.229 -1.857 1.963; H -1.622 -0.973 1.838; O -3.237 -0.154 1.742; H -4.119 -0.541 1.840; H -3.297 0.780 2.072; O -3.107 2.503 2.339; H -3.930 3.015 2.351; H -2.586 2.871 1.595; O -0.628 3.172 -3.831; H -1.128 2.332 -3.704; H -1.091 3.801 -3.220; O 2.739 -1.111 2.729; H 3.712 -0.923 2.680; H 2.322 -0.349 3.206; O 5.348 -0.459 2.397; H 5.388 0.035 1.541; H 5.948 -1.212 2.284; O 0.880 -3.052 2.350; H 1.657 -2.493 2.600; H 0.718 -3.653 3.093; O -2.144 0.907 -3.264; H -2.194 0.808 -2.288; H -3.062 0.944 -3.573; O -0.604 -1.277 -3.761; H -1.105 -1.992 -4.182; H -1.221 -0.504 -3.727; O 1.415 1.053 3.709; H 0.966 1.249 2.856; H 0.699 0.852 4.330; O 5.465 0.941 0.036; H 4.629 1.155 -0.436; H 5.915 1.793 0.144; O 0.775 -3.818 -0.307; H 1.672 -3.971 -0.642; H 0.886 -3.627 0.654; O -2.004 4.702 -2.016; H -2.957 4.565 -2.131; H -1.773 4.223 -1.186"}], "run_times": ["a search by a learned potential (OrbMol-v2, with a cheap continuum), with single points by B3LYP-D4 in C-PCM water in PySCF, 2 runs (3 to 22 atoms): 18 to 143 s each on 8 vCPUs (AMD EPYC).", "relaxation of the likeliest forms by B3LYP-D4 in C-PCM water, in PySCF, 4 runs (17 to 22 atoms): 205 to 1,194 s each on 8 vCPUs (AMD EPYC, Intel Xeon).", "a search by a learned potential (OrbMol-v2, with a cheap continuum), with single points and forces by B3LYP-D4 in C-PCM water in PySCF, 2 runs (22 atoms): 249 to 253 s each on 8 vCPUs (AMD EPYC).", "relaxation of the likeliest forms by B3LYP-D4 in C-PCM water, in PySCF (3 atoms): 17 s on 4 vCPUs (AMD EPYC).", "vibrations by B3LYP-D4 in C-PCM water, in PySCF (3 atoms): 5 s on 4 vCPUs (AMD EPYC).", "def2-TZVPD single points in PySCF, in four functionals in SMD water, and in ωB97M-V also in C-PCM and a vacuum, 10 runs (3 to 22 atoms): 11 to 757 s each on 4 vCPUs (AMD EPYC, Intel Xeon).", "vibrations by B3LYP-D4 in C-PCM water, in PySCF, 4 runs (17 to 22 atoms): 278 to 498 s each on 16 vCPUs (AMD EPYC).", "a search of outer waters by a learned potential (OrbMol-v2, with a cheap continuum), 10 runs (53 to 66 atoms): 601 to 1,593 s each on 32 vCPUs (AMD EPYC, Intel Xeon).", "relaxation with outer waters by B3LYP-D4 in C-PCM water, in PySCF, 9 runs (53 to 55 atoms): 677 to 1,602 s each on 16 vCPUs (AMD EPYC, Intel Xeon).", "vibrations with outer waters by B3LYP-D4 in C-PCM water, in PySCF, 22 runs (53 to 66 atoms): 1,545 to 3,990 s each on 32 vCPUs (AMD EPYC, Intel Xeon).", "def2-TZVPD single points in PySCF, in three functionals in SMD water, 3 runs (55 atoms): 1,370 to 1,705 s each on 16 vCPUs (AMD EPYC, Intel Xeon).", "a search by a learned potential (OrbMol-v2, with a cheap continuum), with single points by B3LYP-D4 in C-PCM water in PySCF (17 atoms): 123 s on 16 vCPUs (AMD EPYC).", "a search by a learned potential (OrbMol-v2, with a cheap continuum), with single points and forces by B3LYP-D4 in C-PCM water in PySCF, 2 runs (17 to 36 atoms): 117 to 2,590 s each on 16 vCPUs (AMD EPYC, Intel Xeon).", "def2-TZVPD single points in PySCF, in three functionals in SMD water, 6 runs (53 atoms): 619 to 843 s each on 32 vCPUs (AMD EPYC, Intel Xeon).", "relaxation of the likeliest forms by B3LYP-D4 in C-PCM water, in PySCF (33 atoms): 4,824 s on 16 vCPUs (AMD EPYC).", "def2-TZVPD single points in PySCF, in four functionals in SMD water, and in ωB97M-V also in C-PCM and a vacuum, 4 runs (30 to 33 atoms): 1,675 to 2,596 s each on 8 vCPUs (AMD EPYC).", "vibrations by B3LYP-D4 in C-PCM water, in PySCF, 3 runs (30 to 33 atoms): 1,124 to 2,005 s each on 32 vCPUs (AMD EPYC).", "relaxation with outer waters by B3LYP-D4 in C-PCM water, in PySCF (66 atoms): 2,445 s on 32 vCPUs (AMD EPYC).", "def2-TZVPD single points in PySCF, in three functionals in SMD water (66 atoms): 1,706 s on 60 vCPUs (AMD EPYC)."]}